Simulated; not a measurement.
{"series": "Interstitial Fe at the dislocations of Ge", "what_changes": "the dislocation", "about": "These values are gathered from the members' own records, and the series may have further members that aren't given here. A pair of members is compared in the methods that have both. The methods disagree on it if two put it in opposite orders, each by more than any stated margin, and it's otherwise too close to tell if one is within that margin. Signs are counted likewise. A percentage is null where the mean size is within the margin. Agreement between methods doesn't show that they're right.", "quantities": [{"quantity": "the binding energy at the best place found, with the Fermi level at mid-gap unless a note says otherwise, in eV (positive for attraction)", "methods_and_checks": ["Plane-wave PAW DFT, on periodic arrays of dislocations 1 to 4 nm apart. r²SCAN relaxed the structures, and the other methods are single points. This kind of calculation missed its small check against measurements. In Si, r²SCAN binds neutral O 44% and neutral B 90% more strongly than measured, and neutral Au 53% more weakly, though measurements average over sites. A weaker check of sites, mostly against images of nitride alloys, passed with 9 of 10: in eight cases in GaN, AlN and diamond (four from one experiment) r²SCAN puts the solute on the observed side of the core, as its size alone would, and in GaN it picks the dislocation that gathers more Al, but not the one that gathers more Mg. Binding energies in other hosts, and the charge levels, are unchecked."], "members": [{"member": "30° Shockley partial", "note": "Its charge is −1 at the core and +1 in the perfect crystal. Its record lists doubts.", "r²SCAN": 0.46, "HSE06": 0.36, "dielectric-dependent r²SCAN hybrid": 0.44}, {"member": "90° Shockley partial (double period)", "note": "Its charge is +1 at the core and +1 in the perfect crystal. Its record lists doubts.", "r²SCAN": 0.48, "HSE06": 0.28, "dielectric-dependent r²SCAN hybrid": 0.44}, {"member": "90° Shockley partial (single period)", "note": "Its charge is −1 at the core and +1 in the perfect crystal. Its record lists doubts.", "r²SCAN": 0.92, "HSE06": 0.55, "dielectric-dependent r²SCAN hybrid": 0.84}, {"member": "Lomer edge dislocation", "note": "Its charge is +1 at the core and +1 in the perfect crystal. Its Fermi level is 12% of the way up the gap. In r²SCAN the clean cell would itself take up charge at that Fermi level, so the neutral line isn't the true reference there. Its record lists other doubts."}, {"member": "perfect screw dislocation (glide set)", "note": "Its charge is +1 at the core and +1 in the perfect crystal. Its Fermi level is 48% of the way up the gap. In r²SCAN the clean cell would itself take up charge at that Fermi level, so the neutral line isn't the true reference there. Its record lists other doubts.", "r²SCAN": 0.62, "HSE06": 0.64, "dielectric-dependent r²SCAN hybrid": 0.65}]}]}